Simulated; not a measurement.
{"formula": "RbCu2PuBr6", "space_group": "R-3", "property": "refractive index and optical absorption", "method": {"name": "r²SCAN+rVV10 by independent particles, moved to HSE06's gap, without excitons, local fields, phonons or spin–orbit coupling", "program": "dft", "known_error": "We have no test on magnets, and in our tests on 54 other crystals with direct gaps over 1.2 eV, it missed the refractive index measured below the gap by 3% on average."}, "notes": ["Spin–orbit coupling, which is left out, splits a partly filled f shell, and may change the gap and this spectrum markedly.", "The onsets share the error of HSE06's gap. We have no test on such magnets, and in our tests on four magnetic dioxides of actinides HSE06 missed the measured gap by 0.3 eV on average.", "The remaining notes are on the crystal's structure and ground state.", "r²SCAN binds monovalent Cu in halides too weakly against divalent Cu and the metal, by 0.3 to 0.5 eV for each Cu atom in our tests against measurement. So it makes the real CuCl, CuBr and CuI unstable, and halides with less Cu too stable.", "A partly filled 5f shell has several states in r²SCAN, and a calculation can end in one that is up to 0.1 eV per atom above the lowest, with another gap and another ranking of the magnetic orders.", "r²SCAN puts the filled 5f levels of plutonium too high and the empty ones too low, so the real gap may be much wider than r²SCAN's, as it was by 1.5 to 2 eV in our tests of three dioxides.", "r²SCAN+rVV10 can choose the wrong magnetic order, or give one to a crystal that really has none."], "caution": "Some of these results are doubtful; see the notes after them.", "structure": {"cell": {"a": 7.035, "c": 24.559}, "sites": [["Rb", "3a", 0, 0, 0], ["Cu", "6c", 0, 0, 0.2262], ["Pu", "3b", 0, 0, 0.5], ["Br", "18f", 0.0013, 0.3378, 0.0974]], "relaxed_in": "r²SCAN+rVV10", "starting_structure": "a calculated one from the Alexandria database"}, "values": {"refractive_index_at_long_wavelengths": 1.78, "electronic_permittivity": 3.16, "refractive_index_at_589_nm": 1.83, "refractive_index_at_589_nm_by_polarisation": {"across c": 1.88, "along c": 1.75}, "birefringence_at_long_wavelengths": 0.108, "birefringence_at_589_nm": 0.135, "abbe_number": 14, "onset_of_direct_absorption_at_1_per_μm_eV": 3.02, "onset_above_band_gap_eV": 0.13, "onset_of_direct_absorption_at_10_per_μm_eV": 3.11, "direct_absorption_at_589_nm_per_μm": 0, "efficiency_of_an_ideal_solar_cell_0.5_μm_thick_by_direct_absorption_percent": 4.2}, "ground_state": {"method": "r²SCAN+rVV10", "program": "dft", "energy_above_hull_meV_per_atom": 101, "magnetic_order": "antiferromagnetic", "kind_of_order_is_decided_in_this_method": false}, "notes_on_the_results": {"notes": ["Every transition is moved up by 1.91 eV, which makes the least direct gap 2.89 eV, as in HSE06. That is also its band gap.", "The transition across r²SCAN+rVV10's least direct gap is forbidden or nearly so: its Kane energy 2|p|²/m is under 0.01 eV. No transition at that point up to 3.0 eV higher has a mean Kane energy of 1 eV.", "Some polarisation reaches 1 per μm at 2.95 eV, and at 3.07 eV all of them do, a spread of 0.12 eV. By axis, it is first reached at 3.01 eV across c and 3.02 eV along c.", "Up to 10 eV, the mean ε₂, smoothed by 0.1 eV, has peaks of 1.6 at 3.2 eV and 2.0 at 5.3 eV.", "Sunlight (AM1.5G) offers 2.5 mA/cm² above the band gap of 2.89 eV, of which a film 500 nm thick on a mirror, with no reflection at its front, absorbs 1.8. With only the radiative loss of a perfect absorber with that gap, a film's efficiency would be 4.2%. That is as uncertain as the absorption near the edge.", "The shift exceeds the gap that it corrects, so the strength of the absorption near the edge is uncertain. Where that absorption is strong, the index is uncertain too, even at long wavelengths. In a magnet one shift for all transitions is crude, and those within an ion's own shell, which colour many such crystals, are missing. Its magnetic order, with its orbitals, has less symmetry than the given structure, and so adds to any difference between polarisations. Domains, or warmth, would average that part out. With Pu, spin–orbit coupling could lower the edge by anything from almost nothing to about 1.2 eV, and no value from this spectrum is corrected for that. If p, d or f levels of Pu form a band edge, spin–orbit coupling mixes them, which can brighten a weak or forbidden transition, though not one that parity forbids, and can shrink the spread between polarisations. r²SCAN+rVV10 misplaces the f levels of Pu, so the transitions from or to them are unreliable.", "The order of its spins splits polarisations that the given structure makes alike, so the spread of the onsets is unsure, and the birefringence may owe something to that order.", "The remaining notes are on the crystal's structure and ground state.", "The ground state's moments on plutonium are the spins alone, without the orbital moments that spin–orbit coupling brings. The real moments on plutonium, and their order, may be quite different, or they may vanish.", "The magnetic order is undecided, since the states that were compared may fill their orbitals differently.", "An earlier run with moments ended about 32 meV per atom below the ground state that is given, in a state of the electrons that the final runs didn't find again. So the crystal's energy is probably too high by about that, and the differences between its magnetic orders are in doubt.", "In its magnetic order, a distortion strains the crystal by up to 0.4% and shifts atoms by up to 0.02 Å, which is averaged out in the structure that is given."]}, "run_times": {"this_property": ["HSE06 single point with band energies, 2 runs (20 atoms, 18 k-points, bands at 6 k-points, spin-polarised): 29 to 36 min each on 32 vCPUs (Intel Xeon).", "PBEsol+U single point, 2 runs (20 atoms, 4 k-points, spin-polarised): 32 s to 4.3 min each on 4 vCPUs (Intel Xeon).", "PBEsol+U search for the lowest filling of the orbitals (20 atoms, 4 k-points, spin-polarised, light settings): 8.0 min on 4 vCPUs (Intel Xeon).", "r²SCAN+rVV10 single point with independent-particle optics (20 atoms, 64 k-points, 143 empty bands, k·p interpolation between the k-points, spin-polarised): 34 min on 32 vCPUs (Intel Xeon).", "r²SCAN+rVV10 single point with independent-particle optics (20 atoms, 64 k-points, 1 k-point for the optics, 58 empty bands, spin-polarised): 24 min on 16 vCPUs (Intel Xeon).", "Together these used 59 vCPU-hours."]}}